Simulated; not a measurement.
{"material": "amorphous Ta₂O₅", "defect": "Cu in place of Ta", "method": "These results are calculated by density functional theory, in the hybrid HSE06 unless a key names another functional. The film is modelled by 6 periodic cells, with no surface, which were chosen from 8 for a low energy and a wide gap. First the learned potential PET-MAD-S 1.6 quenched them from the melt at about 70 K/ps, with springs to keep hot anions from pairing. r²SCAN then aged each by keeping whichever of over 100 local disturbances lowered it, and r²SCAN+rVV10 relaxed it to zero stress. Plain r²SCAN then relaxed its atoms once more. Each site is a random Ta atom of a cell. The film only relaxes about the defect, and isn't melted or annealed with it, so an impurity that was there during growth may be bonded otherwise. Our plane-wave PAW DFT code relaxed each charge at fixed volume and spin, first in r²SCAN (500 eV) from distorted starts and from the neighbouring charges' structures, and then in HSE06 (450 eV) from the best of those, at Γ. Spin–orbit coupling and zero-point motion are left out. Charged cells have Kumagai and Oba's correction, and vertical levels that of Gake et al., both in our own code, with the film's dielectric constants from perturbation theory in r²SCAN, at Γ in one to three of its cells.", "known_error": "In our tests, mostly on vacancies, H and main-group guests in oxides and nitrides, a site's thermodynamic level in HSE06 moved by 0.05 eV in VASP at the same structures (root mean square), by 0.2 in a cell four times as large, and by 0.2 with 60% more starts, which moved a mean of six sites by 0.1. Most hardly moved, and a few by 1 eV or more. Those starts moved HSE06's vertical levels by 0.4 eV, and formation energies in both HSE06 and r²SCAN by 0.2, apart from two sites in Si₃N₄. Where we compared them, HSE06's gaps of such cells lay from about 1.5 eV under measured ones (SiO₂ and AlN) to about 1 over (Nb₂O₅), so whether a level near an edge is in a real film's gap isn't settled.", "check_against_measurements": "In HSE06, eleven vertical levels in amorphous oxides were 0.9 eV from measured absorption, photoemission and detrapping energies (root mean square), which misses our bar of 0.6, though an absorption also has the attraction that these leave out. The error in a change was 1.2 eV, against 2.1 for predicting none. HSE06's thermodynamic levels in two silicate glasses failed against redox potentials in melts: under 80% of pairs were in order, and changes were worse than predicting none. A melt compensates each charge and these cells don't, and the errors follow the defect's charge, by about 1 eV for each unit.", "warnings": [], "definitions": "A level is the Fermi level at which two relaxed charges are equal in energy, whatever barrier lies between them. A vertical level keeps the atoms of its first charge, and has no attraction between electron and hole. Each method's edges are its own highest filled and lowest empty levels of the same cell with nothing added. They can be tail states, and they and the film's own traps can lie on the miscoordinated atoms that a fast quench leaves. U is the level at which a charge gains an electron less that at which it loses one. It is given only at sites where every carrier is on or beside the defect, and the spin on the Cu changes in both steps with no bond between anions made or broken, so its mean needn't be the difference of the mean levels. A carrier counts as spread if under about half of it lies in a sphere of 15 atoms' volume. So small a cell can't hold a shallow, hydrogen-like state. A state with no unpaired electron is spin-restricted. Each method has its own state of each charge, which is the lowest that it found, except that one with a spread carrier has to be 0.7 eV lower to count, and one with a carrier trapped elsewhere 0.5 eV. Charges that weren't tried can be lower, as the film itself can trap further carriers. A bond is any contact within 0.45 Å of the covalent radii's sum that no third atom bridges at over 80°. Formation energies have the Fermi level at the method's own valence edge, and exchange atoms with fcc Cu and bcc Ta. They leave out what the glass itself gained, where undoing the defect shows a gain. If the Cu held all the change, its formal valence would be the charge plus 5. An atom's spin or share is that in its Voronoi cell.", "charges_tried": ["0", "−1", "−2", "−3", "−4"], "site": "5 of 6", "place_angstrom": [5.53, 8.94, 0.55], "bonds_of_the_Ta_that_was_there_in_r2scan": "O at 1.92, O at 1.94, O at 1.96, O at 1.99, O at 2.05, O at 2.08 Å", "the_host_cells_atoms_by_number_of_bonds_in_r2scan": {"O": {"2": 46, "3": 28, "4": 1}, "Ta": {"5": 4, "6": 22, "7": 4}}, "structure_before_relaxing_made_from_the_r2scan_host": {"lattice_angstrom": [[11.188, -0.169, 0.145], [-0.169, 11.082, -0.002], [0.145, -0.003, 11.201]], "positions_angstrom": {"O1": [6.1, 0.51, 3.44], "O2": [3.11, 2.19, 7.35], "O3": [4.38, 4.87, 0.02], "O4": [6.13, 5.09, 5.58], "O5": [0.82, 10.47, 2.0], "O6": [4.6, 9.61, 4.82], "O7": [9.09, 10.78, 1.97], "O8": [0.57, 0.98, 8.39], "O9": [0.73, 4.13, 7.54], "O10": [9.71, 7.68, 3.4], "O11": [3.5, 2.63, 1.59], "O12": [9.59, 8.35, 9.29], "O13": [4.01, 9.97, 1.25], "O14": [8.76, 10.92, 9.41], "O15": [4.6, 9.09, 10.07], "O16": [3.33, 5.51, 2.93], "O17": [3.1, 0.1, 9.02], "O18": [5.71, 1.5, 1.23], "O19": [4.59, 2.23, 10.13], "O20": [6.05, 4.83, 8.09], "O21": [6.39, 0.8, 9.21], "O22": [9.71, 0.14, 6.88], "O23": [9.81, 6.3, 5.38], "O24": [10.11, 3.0, 6.06], "O25": [3.86, 6.84, 5.2], "O26": [0.37, 4.98, 4.87], "O27": [10.15, 3.55, 3.37], "O28": [6.95, 10.17, 12.5], "O29": [2.79, 3.98, 9.33], "O30": [-0.03, 6.55, 7.56], "O31": [8.14, 2.35, 8.05], "O32": [9.14, 8.61, 0.85], "O33": [0.93, 9.66, 8.52], "O34": [7.57, 3.11, 5.21], "O35": [7.09, 9.66, 7.77], "O36": [0.01, 6.6, 10.35], "O37": [0.49, 1.55, 3.14], "O38": [0.89, 6.17, 2.88], "O39": [8.79, 1.08, 3.94], "O40": [1.52, 7.44, 5.15], "O41": [5.89, 5.18, 2.36], "O42": [2.36, 9.25, 3.44], "O43": [8.45, 7.59, 7.0], "O44": [1.82, 1.86, 10.88], "O45": [2.09, 7.64, 9.39], "O46": [1.74, 10.23, 5.74], "O47": [2.69, 7.3, 1.06], "O48": [7.92, 6.28, 9.79], "O49": [4.79, 10.83, 7.16], "O50": [7.19, 0.45, 6.14], "O51": [6.9, 3.79, 10.48], "O52": [0.43, 8.21, 1.3], "O53": [1.65, 4.66, 0.56], "O54": [2.71, 4.32, 5.5], "O55": [5.72, 6.98, 11.16], "O56": [10.16, 5.57, 1.59], "O57": [7.99, 1.14, 0.3], "O58": [3.09, 0.8, 3.71], "O59": [7.5, 2.82, 2.52], "O60": [0.53, 1.07, 5.44], "O61": [8.24, 5.35, 3.58], "O62": [7.25, 9.03, 10.39], "O63": [5.06, 3.07, 3.88], "O64": [3.33, 8.65, 7.23], "O65": [7.87, 9.23, 5.02], "O66": [10.68, -0.37, -0.19], "O67": [5.18, 7.85, 2.11], "O68": [5.91, 7.12, 8.54], "O69": [3.61, 5.64, 7.52], "O70": [5.64, 2.48, 7.24], "O71": [10.62, 9.77, 4.23], "O72": [2.04, 9.85, 10.88], "O73": [10.64, 8.9, 6.71], "O74": [8.71, 4.79, 7.34], "O75": [5.92, 7.94, 6.22], "Ta76": [8.67, 10.23, 11.2], "Ta77": [4.54, 1.67, 2.87], "Ta78": [6.48, 2.0, 10.72], "Ta79": [6.83, 4.14, 3.71], "Ta80": [2.9, 3.38, -0.1], "Ta81": [3.0, 8.69, 5.35], "Ta82": [2.57, 3.99, 7.44], "Ta83": [1.21, 0.3, 10.06], "Ta84": [7.77, 7.99, 8.67], "Ta85": [10.18, 5.46, 3.55], "Ta86": [0.65, 6.26, 0.85], "Ta87": [8.11, 0.46, 7.83], "Ta88": [3.06, 9.19, 9.05], "Ta89": [11.35, 10.69, 7.07], "Ta90": [5.21, 6.3, 6.72], "Ta91": [6.24, 5.57, 9.9], "Ta92": [4.51, 6.12, 1.58], "Ta93": [7.18, 3.6, 6.96], "Ta94": [10.26, 9.18, 2.29], "Ta95": [4.57, 1.22, 8.19], "Ta96": [10.3, 2.02, 4.45], "Ta97": [7.61, 0.88, 2.38], "Ta98": [10.47, 4.8, 6.7], "Ta99": [0.14, 7.77, 8.89], "Ta100": [9.44, 8.26, 5.37], "Ta101": [1.36, 0.01, 3.9], "Ta102": [2.2, 5.79, 4.43], "Ta103": [6.16, 9.85, 5.91], "Ta104": [2.3, 9.15, 1.49], "Cu105": [5.53, 8.94, 0.55]}}, "gap_in_hse06_ev": 4.89, "gap_in_r2scan_ev": 3.77, "levels": [{"charges": "0/−1", "above_valence_edge_in_hse06_ev": 1.14, "below_conduction_edge_in_hse06_ev": 3.75, "above_valence_edge_in_r2scan_ev": 1.01, "notes_on_hse06": ["Here a carrier lies mainly on the film's atoms beyond the defect's first neighbours at charge −1, in a trap that the film has anyway or that the defect made."]}, {"charges": "−1/−2", "above_valence_edge_in_hse06_ev": 2.38, "below_conduction_edge_in_hse06_ev": 2.51, "above_valence_edge_in_r2scan_ev": 0.66, "notes_on_hse06": ["Here a carrier lies mainly on the film's atoms beyond the defect's first neighbours at charge −1, in a trap that the film has anyway or that the defect made."]}, {"charges": "−2/−3", "above_valence_edge_in_hse06_ev": 1.21, "below_conduction_edge_in_hse06_ev": 3.68, "above_valence_edge_in_r2scan_ev": 0.99, "notes_on_hse06": ["Here the spin changes on the atoms beside the Cu, and hardly on the Cu itself."]}, {"charges": "−3/−4", "above_valence_edge_in_hse06_ev": 3.94, "below_conduction_edge_in_hse06_ev": 0.94, "above_valence_edge_in_r2scan_ev": 2.88}, {"charges": "−1/−3", "above_valence_edge_in_hse06_ev": 1.79, "below_conduction_edge_in_hse06_ev": 3.1, "above_valence_edge_in_r2scan_ev": 0.83, "notes_on_hse06": ["Here a carrier lies mainly on the film's atoms beyond the defect's first neighbours at charge −1, in a trap that the film has anyway or that the defect made."]}], "vertical_levels": [{"from_charge": "0", "to_charge": "−1", "above_valence_edge_in_hse06_ev": 3.53, "below_conduction_edge_in_hse06_ev": 1.35}, {"from_charge": "−2", "to_charge": "−3", "above_valence_edge_in_hse06_ev": 2.49, "below_conduction_edge_in_hse06_ev": 2.39}, {"from_charge": "−3", "to_charge": "−2", "above_valence_edge_in_hse06_ev": 0.27, "below_conduction_edge_in_hse06_ev": 4.62}, {"from_charge": "−3", "to_charge": "−4", "above_valence_edge_in_hse06_ev": 5.03, "below_conduction_edge_in_hse06_ev": -0.14, "notes_on_hse06": ["Here it lies within the conduction band."]}, {"from_charge": "−4", "to_charge": "−3", "above_valence_edge_in_hse06_ev": 2.43, "below_conduction_edge_in_hse06_ev": 2.46}], "states_in_hse06": [{"charge": "0", "unpaired_electrons": 0, "carriers": "on or beside the defect", "lowest_of_the_charges_tried_at_fermi_levels": "below 1.14 eV", "formation_energy_in_r2scan_ev": 10.89, "bonds_of_the_added_Cu": "O at 1.78, O at 1.83, O at 1.86, O at 1.89, O at 2.28 Å", "new_bonds_between_anions": ["O28–O67 at 1.32 Å"], "other_minima": [{"uncorrected_energy_over_this_in_hse06_ev": 0.08, "unpaired_electrons": 0, "carriers": "some trapped elsewhere in the film"}, {"uncorrected_energy_over_this_in_hse06_ev": 0.46, "unpaired_electrons": 0, "carriers": "some trapped elsewhere in the film"}, {"uncorrected_energy_over_this_in_hse06_ev": 1.1, "unpaired_electrons": 2}], "unpaired_electrons_tried_in_either_method": [0, 2, 4], "starts": {"HSE06": 4, "r²SCAN": 43}, "largest_force_ev_per_angstrom": 0.014, "relaxed_positions_of_atoms_that_moved_over_0.15_angstrom": {"O1": [6.22, 0.34, 3.14], "O3": [4.1, 4.6, 0.55], "O7": [8.95, 10.66, 1.89], "O11": [3.21, 2.32, 1.55], "O12": [9.64, 8.64, 9.34], "O13": [3.72, 10.63, 1.67], "O14": [8.82, 11.14, 9.36], "O15": [4.58, 8.9, 10.13], "O18": [5.68, 1.68, 1.12], "O28": [6.78, 8.4, 12.94], "O32": [9.33, 8.6, 0.78], "O36": [-0.13, 6.74, 10.4], "O41": [5.87, 5.52, 2.66], "O47": [3.13, 7.56, 1.26], "O48": [8.25, 6.41, 9.72], "O49": [4.78, 10.87, 7.01], "O52": [0.57, 8.15, 1.41], "O53": [1.35, 4.64, 0.55], "O55": [5.8, 6.44, 11.19], "O56": [9.91, 5.6, 1.64], "O57": [7.77, 0.79, 0.32], "O58": [3.09, 0.84, 3.93], "O59": [7.56, 2.92, 2.41], "O61": [8.23, 5.21, 3.71], "O62": [7.36, 9.19, 10.37], "O63": [5.12, 2.87, 3.54], "O67": [5.35, 8.18, 1.96], "O68": [6.11, 7.12, 8.59], "Ta76": [8.9, 10.23, 11.06], "Ta77": [4.37, 1.38, 2.63], "Ta78": [6.37, 1.98, 10.6], "Ta79": [6.66, 4.08, 3.67], "Ta80": [2.68, 3.43, -0.01], "Ta83": [1.32, 0.29, 9.95], "Ta86": [0.36, 6.24, 0.91], "Ta91": [6.66, 5.57, 9.8], "Ta97": [7.7, 1.03, 2.35], "Ta104": [2.43, 9.32, 1.54], "Cu105": [5.79, 8.71, 0.2]}}, {"charge": "−1", "unpaired_electrons": 1, "carriers": "some trapped elsewhere in the film", "lowest_of_the_charges_tried_at_fermi_levels": "above 1.14 eV and below 1.79 eV", "formation_energy_in_r2scan_ev": 11.9, "correction_included_in_hse06_ev": 0.26, "bonds_of_the_added_Cu": "O at 1.93, O at 2.00, O at 2.00, O at 2.04, O at 2.14 Å", "new_bonds_between_anions": ["O68–O69 at 1.39 Å"], "atoms_with_most_spin": [{"atom": "Cu105", "spin": 0.78}], "trapped_pairs": [{"what": "two holes, in a new bond", "mainly_on": [{"atom": "O68", "from_the_added_atom_angstrom": 4.0, "bonds": "O at 1.39, Ta at 1.95 Å"}, {"atom": "O69", "from_the_added_atom_angstrom": 5.3, "bonds": "O at 1.39, Ta at 2.04, Ta at 2.22 Å"}]}], "other_minima": [{"uncorrected_energy_over_this_in_hse06_ev": 0.39, "unpaired_electrons": 1}, {"uncorrected_energy_over_this_in_hse06_ev": 1.18, "unpaired_electrons": 3}, {"uncorrected_energy_over_this_in_hse06_ev": 1.47, "unpaired_electrons": 1, "carriers": "on or beside the defect"}, {"uncorrected_energy_over_this_in_hse06_ev": 1.74, "unpaired_electrons": 1, "carriers": "on or beside the defect"}, {"uncorrected_energy_over_this_in_hse06_ev": 1.9, "unpaired_electrons": 3, "carriers": "on or beside the defect"}], "unpaired_electrons_tried_in_either_method": [1, 3], "starts": {"HSE06": 7, "r²SCAN": 28}, "largest_force_ev_per_angstrom": 0.021, "relaxed_positions_of_atoms_that_moved_over_0.15_angstrom": {"O3": [4.27, 4.78, 0.2], "O4": [6.02, 4.99, 5.4], "O6": [4.75, 9.51, 4.97], "O9": [0.64, 3.95, 7.75], "O11": [3.38, 2.45, 1.56], "O12": [9.82, 8.28, 9.28], "O13": [3.62, 10.75, 1.67], "O17": [3.09, 0.25, 9.18], "O20": [5.96, 4.96, 7.89], "O22": [9.65, -0.03, 6.91], "O23": [10.07, 6.18, 5.3], "O25": [3.92, 6.98, 4.97], "O26": [0.86, 4.66, 5.23], "O27": [10.16, 3.73, 3.48], "O28": [7.06, 10.29, 12.4], "O30": [0.14, 6.42, 7.57], "O32": [9.32, 8.63, 0.85], "O35": [7.18, 9.54, 7.86], "O36": [0.28, 6.69, 10.4], "O38": [0.74, 5.99, 2.98], "O41": [5.74, 5.43, 2.52], "O43": [8.61, 7.53, 6.96], "O45": [2.26, 7.77, 9.21], "O47": [2.57, 7.09, 0.89], "O48": [7.39, 6.42, 9.34], "O49": [4.61, 10.62, 7.6], "O50": [6.99, 0.25, 6.26], "O51": [6.8, 3.85, 10.37], "O52": [0.62, 8.22, 1.54], "O53": [1.53, 4.54, 0.62], "O54": [3.25, 4.83, 5.94], "O55": [5.82, 6.78, 11.28], "O56": [10.06, 5.73, 1.45], "O57": [8.08, 1.29, 0.26], "O58": [3.06, 0.88, 3.96], "O61": [8.03, 5.37, 3.57], "O62": [7.47, 8.91, 10.4], "O63": [5.03, 2.9, 3.59], "O65": [7.84, 9.02, 5.06], "O67": [4.43, 8.25, 1.75], "O68": [4.23, 6.22, 9.12], "O69": [3.61, 5.83, 7.94], "O73": [10.78, 8.82, 6.69], "O75": [5.84, 7.67, 6.72], "Ta77": [4.41, 1.25, 2.69], "Ta79": [6.56, 4.0, 3.59], "Ta80": [2.81, 3.28, 0.0], "Ta82": [2.47, 3.96, 7.59], "Ta84": [8.08, 8.03, 8.74], "Ta85": [9.81, 5.61, 3.29], "Ta88": [3.31, 9.4, 8.94], "Ta90": [4.92, 6.09, 6.4], "Ta91": [5.83, 5.46, 9.91], "Ta92": [4.37, 6.25, 1.55], "Ta99": [0.44, 7.71, 8.85], "Ta100": [9.56, 8.13, 5.42], "Ta103": [6.3, 9.55, 6.04], "Ta104": [2.57, 9.17, 1.48], "Cu105": [5.86, 8.78, 0.44]}}, {"charge": "−2", "unpaired_electrons": 2, "carriers": "on or beside the defect", "formation_energy_in_r2scan_ev": 12.56, "correction_included_in_hse06_ev": 0.42, "bonds_of_the_added_Cu": "O at 1.90, O at 1.93, O at 1.99, O at 2.00, O at 2.04 Å", "atoms_with_most_spin": [{"atom": "Cu105", "spin": 0.87}, {"atom": "O28", "spin": 0.75, "from_the_added_atom_angstrom": 1.9, "bonds": "Cu at 1.90, Ta at 2.18, Ta at 2.23 Å"}], "other_minima": [{"uncorrected_energy_over_this_in_hse06_ev": -0.48, "unpaired_electrons": 2, "carriers": "some trapped elsewhere in the film"}, {"uncorrected_energy_over_this_in_hse06_ev": 0.1, "unpaired_electrons": 0}, {"uncorrected_energy_over_this_in_hse06_ev": 1.16, "unpaired_electrons": 0, "carriers": "some trapped elsewhere in the film"}], "unpaired_electrons_tried_in_either_method": [0, 2], "starts": {"HSE06": 4, "r²SCAN": 27}, "largest_force_ev_per_angstrom": 0.02, "relaxed_positions_of_atoms_that_moved_over_0.15_angstrom": {"O2": [3.12, 1.93, 7.25], "O3": [4.23, 4.96, 0.03], "O4": [5.94, 5.01, 5.57], "O6": [4.71, 9.43, 4.98], "O9": [0.62, 3.91, 7.45], "O11": [3.42, 2.56, 1.44], "O12": [9.88, 8.42, 9.31], "O13": [3.56, 10.79, 1.65], "O14": [8.84, 11.04, 9.44], "O17": [3.16, 0.17, 9.22], "O22": [9.7, -0.04, 6.88], "O29": [2.77, 3.76, 9.19], "O30": [0.06, 6.4, 7.59], "O34": [7.36, 3.09, 5.14], "O35": [7.22, 9.63, 7.89], "O36": [0.15, 6.73, 10.36], "O38": [0.88, 5.98, 2.86], "O41": [5.77, 5.53, 2.55], "O43": [8.63, 7.67, 7.03], "O45": [2.27, 7.66, 9.26], "O47": [2.57, 7.12, 0.91], "O48": [7.61, 6.47, 9.45], "O49": [4.68, 10.49, 7.62], "O50": [6.98, 0.32, 6.28], "O52": [0.57, 8.24, 1.49], "O53": [1.51, 4.61, 0.45], "O54": [2.56, 4.07, 5.34], "O55": [5.98, 6.84, 11.41], "O56": [10.1, 5.74, 1.59], "O58": [3.07, 0.91, 3.93], "O62": [7.46, 9.11, 10.4], "O63": [5.01, 2.99, 3.54], "O64": [3.25, 8.51, 7.16], "O65": [7.79, 9.1, 5.08], "O67": [4.45, 8.31, 1.74], "O68": [4.87, 6.71, 8.84], "O69": [3.33, 5.37, 7.32], "O73": [10.82, 8.81, 6.71], "O75": [5.93, 7.78, 6.72], "Ta77": [4.37, 1.42, 2.64], "Ta79": [6.54, 4.16, 3.68], "Ta82": [2.45, 3.7, 7.27], "Ta84": [8.14, 8.11, 8.77], "Ta85": [10.03, 5.46, 3.49], "Ta88": [3.31, 9.29, 9.01], "Ta90": [4.98, 6.17, 6.83], "Ta91": [5.92, 5.65, 9.91], "Ta92": [4.38, 6.33, 1.5], "Ta99": [0.45, 7.73, 8.81], "Ta103": [6.24, 9.61, 6.08], "Ta104": [2.57, 9.22, 1.51], "Cu105": [5.84, 8.88, 0.42]}}, {"charge": "−3", "unpaired_electrons": 1, "carriers": "on or beside the defect", "lowest_of_the_charges_tried_at_fermi_levels": "above 1.79 eV and below 3.94 eV", "formation_energy_in_r2scan_ev": 13.55, "correction_included_in_hse06_ev": 0.79, "bonds_of_the_added_Cu": "O at 1.94, O at 1.94, O at 1.94, O at 2.00 Å", "atoms_with_most_spin": [{"atom": "Cu105", "spin": 0.77}], "unpaired_electrons_tried_in_either_method": [1], "starts": {"HSE06": 1, "r²SCAN": 15}, "largest_force_ev_per_angstrom": 0.028, "relaxed_positions_of_atoms_that_moved_over_0.15_angstrom": {"O3": [4.03, 4.77, 0.38], "O11": [3.31, 2.39, 1.54], "O12": [9.67, 8.49, 9.25], "O13": [3.58, 10.7, 1.68], "O15": [4.55, 8.83, 10.13], "O16": [3.35, 5.72, 3.04], "O28": [7.11, 10.19, 12.49], "O30": [-0.17, 6.47, 7.63], "O34": [7.37, 3.1, 5.11], "O36": [0.01, 6.74, 10.45], "O41": [5.81, 5.45, 2.53], "O45": [2.07, 7.5, 9.23], "O47": [2.55, 7.05, 0.9], "O48": [8.25, 6.33, 9.67], "O52": [0.58, 8.23, 1.48], "O53": [1.36, 4.5, 0.57], "O55": [5.93, 6.59, 11.29], "O56": [10.08, 5.72, 1.63], "O58": [3.07, 0.83, 3.97], "O59": [7.45, 2.83, 2.36], "O61": [8.19, 5.2, 3.65], "O63": [5.03, 2.91, 3.54], "O67": [4.44, 8.25, 1.69], "O68": [6.09, 7.12, 8.6], "O72": [2.09, 9.71, 10.92], "O74": [8.64, 4.78, 7.2], "Ta77": [4.37, 1.31, 2.67], "Ta79": [6.62, 4.01, 3.54], "Ta80": [2.77, 3.37, -0.04], "Ta85": [10.03, 5.46, 3.51], "Ta91": [6.62, 5.61, 9.87], "Ta92": [4.41, 6.25, 1.53], "Ta104": [2.57, 9.12, 1.56], "Cu105": [5.7, 9.05, 0.36]}}, {"charge": "−4", "unpaired_electrons": 0, "carriers": "on or beside the defect", "lowest_of_the_charges_tried_at_fermi_levels": "above 3.94 eV", "formation_energy_in_r2scan_ev": 16.44, "correction_included_in_hse06_ev": 1.42, "bonds_of_the_added_Cu": "O at 1.94, O at 1.97, O at 2.11 Å", "other_minima": [{"uncorrected_energy_over_this_in_hse06_ev": 0.1, "unpaired_electrons": 0}], "unpaired_electrons_tried_in_either_method": [0, 2], "starts": {"HSE06": 2, "r²SCAN": 15}, "largest_force_ev_per_angstrom": 0.017, "relaxed_positions_of_atoms_that_moved_over_0.15_angstrom": {"O2": [3.13, 1.95, 7.26], "O3": [4.2, 4.9, 0.02], "O4": [5.95, 5.01, 5.61], "O6": [4.73, 9.41, 4.99], "O9": [0.59, 3.87, 7.42], "O11": [3.38, 2.52, 1.46], "O12": [9.91, 8.35, 9.27], "O13": [3.64, 10.73, 1.68], "O14": [8.78, 11.05, 9.5], "O17": [3.14, 0.19, 9.21], "O18": [5.74, 1.62, 1.13], "O22": [9.69, -0.1, 6.92], "O24": [9.97, 2.99, 5.93], "O27": [10.16, 3.56, 3.2], "O28": [7.08, 10.43, 12.43], "O29": [2.69, 3.77, 9.2], "O30": [0.09, 6.36, 7.57], "O32": [9.32, 8.67, 0.87], "O34": [7.35, 3.08, 5.16], "O35": [7.21, 9.6, 7.91], "O36": [0.19, 6.72, 10.35], "O38": [0.89, 6.0, 2.85], "O40": [1.55, 7.31, 5.06], "O41": [5.77, 5.54, 2.62], "O43": [8.64, 7.68, 7.01], "O45": [2.27, 7.67, 9.22], "O47": [2.58, 7.12, 0.79], "O48": [7.59, 6.41, 9.45], "O49": [4.65, 10.5, 7.62], "O50": [6.98, 0.3, 6.3], "O51": [6.8, 3.89, 10.42], "O52": [0.61, 8.24, 1.53], "O53": [1.5, 4.58, 0.46], "O54": [2.56, 4.04, 5.34], "O55": [5.91, 6.81, 11.46], "O56": [10.12, 5.77, 1.58], "O57": [8.1, 1.41, 0.3], "O58": [3.09, 0.91, 3.94], "O62": [7.57, 9.0, 10.39], "O63": [5.0, 3.0, 3.57], "O64": [3.28, 8.47, 7.14], "O67": [4.22, 8.16, 2.17], "O68": [4.86, 6.7, 8.84], "O69": [3.31, 5.37, 7.31], "O73": [10.87, 8.77, 6.72], "O75": [5.95, 7.75, 6.72], "Ta77": [4.4, 1.44, 2.67], "Ta79": [6.59, 4.14, 3.68], "Ta82": [2.42, 3.7, 7.29], "Ta84": [8.13, 8.08, 8.82], "Ta85": [10.06, 5.49, 3.46], "Ta88": [3.31, 9.32, 8.97], "Ta90": [4.98, 6.15, 6.85], "Ta91": [5.88, 5.66, 9.97], "Ta92": [4.41, 6.38, 1.57], "Ta99": [0.46, 7.71, 8.78], "Ta102": [2.19, 5.63, 4.36], "Ta103": [6.26, 9.59, 6.09], "Ta104": [2.54, 9.17, 1.55], "Cu105": [5.18, 9.79, 0.58]}}]}